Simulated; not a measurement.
{"material": "BiTeI (I–Bi–Te from the bottom) on BiTeI (Te–Bi–I from the bottom), parallel", "series": ["One layer on BiTeI (Te–Bi–I from the bottom), parallel, on a common lattice: the upper layer changes", "BiTeI (I–Bi–Te from the bottom) on one layer, parallel, on a common lattice: the lower layer changes", "Bilayers of one compound, octahedral (T), with a centre of inversion: the compound changes"], "method": "Plane-wave PAW DFT in VASP, with static nuclei and a dipole correction, for a free-standing stack. It's relaxed in r²SCAN+rVV10 at 380 eV and 9×9 k-points, and again in each of rev-vdW-DF2, optB86b-vdW and LDA, on that method's own lattice. The lattice is the lone layer's. HSE06-D3(BJ) gives single points on the r²SCAN+rVV10 structures, at 380 eV and 9×9 k-points. Levels are generalised Kohn–Sham ones, on the mesh and the lines of symmetry, or for HSE06 on its mesh and at the main method's edges and valleys. Spin–orbit coupling is left out unless it's named, and starts with spin were tried in r²SCAN+rVV10. Each layer's type of structure is assumed, and it may never have been made in that form. The whole upper layer is shifted along the cell's long diagonal, and at each shift only its mean place in the plane is held. Each stacking keeps its symmetry, which in the hollows is threefold. Barriers and stresses are read from a Fourier series through those energies and slopes. Real bilayers switch by moving their walls, so the barrier gives no coercive field. The FFT grids are set by hand, so that compared runs share them, and VASP warns wherever one is under its accurate size.", "definitions": "In the eclipsed stacking the facing anions lie over each other, and the hollow ones are a third and two thirds of the cell's long diagonal from it. A stacking's letters are its planes' sites from the bottom, with capitals for the anions and a space between layers. Two layers are parallel if the sites run the same way from the first plane of each to its second. The binding energy is against the layers alone on the same lattice, per area of one interface, and a spacing is between the facing planes of atoms.", "known_errors": ["Against measurements, r²SCAN+rVV10's mean absolute error, as a share of their mean, is 16% for the steps of BN's and four dichalcogenides' parallel stacks of 2 to 6 layers (chiefly Wang et al., arXiv:2108.07659, and Cao et al., arXiv:2407.20303; 14 values, mostly too low; 18% in changes between like cases, with 13 of 16 the right way; mark met); 2.8% for a BN bilayer's steps up to 1.7 GPa (arXiv:2609.30491; 5 values, mostly too high; 13% in changes between like cases, with 10 of 10 the right way; mark met); 6% for the splittings at K between the layers of WSe₂ (2 values; 36% in changes between like cases, with 1 of 1 the right way; mark met); 7% for bilayers' shear modes (10 values, mostly too low; 29% in changes between like cases, with 4 of 4 the right way; mark met); 6% for their breathing modes (7 values, mostly too low; 48% in changes between like cases, with 5 of 5 the right way; mark met); 51% for a shear wall's width in WS₂ (Weston et al., arXiv:1911.12664, who don't define it; 1 value, too high; mark missed); 0.3% for hexagonal layers' lattice constants, against their bulk crystals' (11 values, mostly too high; 2.2% in changes between like cases, with 53 of 53 the right way; mark met); 1.6% for the distances between layers' middles, against their bulk crystals' (13 values, mostly too high; 3.4% in changes between like cases, with 67 of 67 the right way; mark met). The marks are our own, and were set beforehand.", "Barriers and binding energies weren't checked against measurements. In an early sample of these bilayers, the bridge's energy differs from the RPA's by 6% (40 cases, and 30% at worst) in r²SCAN+rVV10, and by 77% (40 cases, mostly above, and 124% at worst) in HSE06-D3(BJ). Neither the RPA nor HSE06-D3(BJ) has its own spacings, on which that energy depends steeply.", "The LDA has no long-range dispersion. Its binding energies in an early sample of bilayers differ from r²SCAN+rVV10's by 34% (144 cases, mostly below, and 50% at worst).", "In an early sample, Quantum ESPRESSO differs from VASP by 7% (47 cases, mostly below, and at worst −9.9 against +1.9 mV) in the step, and 11% (56 cases, mostly below, and 18% at worst) in the bridge's energy. Each such percentage is the sum of the differences' sizes over the sum of the values'. A later case can differ by more than the sample's worst.", "A Janus layer's own step differs between the codes through Quantum ESPRESSO's potentials, which were made for PBE. In one MoSSe layer its step is 11% under VASP's with PseudoDojo's and 5% over with SG15's, while harder potentials move VASP's by under 2%.", "Band edges and gaps weren't checked against measurements. These methods' gaps, HSE06's included, are usually under a free layer's quasiparticle gap.", "That coupling would move an edge on those atoms by tenths of an eV, and usually narrow the gap."], "layers_from_the_bottom": [{"layer": "BiTeI (Te–Bi–I from the bottom)", "structure": "octahedral (T)", "r²SCAN+rVV10": {"own_lattice_constant_A": 4.352, "strain_percent": 0.0, "size_of_its_own_step_V": 0.38}}, {"layer": "BiTeI (I–Bi–Te from the bottom)", "structure": "octahedral (T)", "r²SCAN+rVV10": {"own_lattice_constant_A": 4.352, "strain_percent": 0.0, "size_of_its_own_step_V": 0.38}}], "symmetry": "The pair has a centre of inversion at every shift, so no stacking has a dipole, and it isn't a sliding ferroelectric.", "lattice_constant_A": {"r²SCAN+rVV10": 4.352, "rev-vdW-DF2": 4.354, "optB86b-vdW": 4.341, "LDA": 4.281}, "binding_energy_in_the_lower_hollow_meV_per_A2": {"r²SCAN+rVV10": 12.63, "LDA": 9.69}, "stackings": {"first hollow": {"sites": "AbC AbC", "spacing_A": {"r²SCAN+rVV10": 3.354, "rev-vdW-DF2": 3.272, "optB86b-vdW": 3.275, "LDA": 3.096}, "upward_force_left_on_the_upper_layer_eV_per_A_per_cell": {"HSE06-D3(BJ)": -0.091}, "shear_mode_of_rigid_layers_per_cm": {"r²SCAN+rVV10": 10.4, "rev-vdW-DF2": 10.8, "optB86b-vdW": 10.8, "LDA": 12.1}, "breathing_mode_of_rigid_layers_per_cm": {"r²SCAN+rVV10": 20.7, "rev-vdW-DF2": 20.9, "optB86b-vdW": 21.0, "LDA": 23.4}, "gap_eV": {"r²SCAN+rVV10": 1.736, "rev-vdW-DF2": 1.417, "optB86b-vdW": 1.45, "LDA": 1.339, "HSE06": 1.984}, "valence_and_conduction_edges_against_the_vacuum_above_eV": {"r²SCAN+rVV10": [-5.782, -4.046], "rev-vdW-DF2": [-5.705, -4.288], "optB86b-vdW": [-5.653, -4.203], "LDA": [-5.649, -4.31], "HSE06": [-5.946, -3.962]}, "their_places": {"r²SCAN+rVV10": ["0.24 of the way from Γ to K, with 50% and 50% on the layers from the bottom", "Γ, with 50% and 50% on the layers from the bottom"], "HSE06": ["0.24 of the way from Γ to K, with 50% and 50% on the layers from the bottom", "Γ, with 50% and 50% on the layers from the bottom"]}}, "second hollow": {"sites": "AbC BcA", "energy_over_the_first_hollow_meV_per_cell": {"r²SCAN+rVV10": 2.9, "LDA": 6.72, "HSE06-D3(BJ)": 6.16}, "spacing_A": {"r²SCAN+rVV10": 3.376, "rev-vdW-DF2": 3.307, "optB86b-vdW": 3.308, "LDA": 3.14}, "upward_force_left_on_the_upper_layer_eV_per_A_per_cell": {"HSE06-D3(BJ)": -0.084}, "shear_mode_of_rigid_layers_per_cm": {"r²SCAN+rVV10": 9.8, "rev-vdW-DF2": 10.0, "optB86b-vdW": 10.1, "LDA": 10.8}, "breathing_mode_of_rigid_layers_per_cm": {"r²SCAN+rVV10": 20.8, "rev-vdW-DF2": 20.9, "optB86b-vdW": 21.0, "LDA": 23.1}, "gap_eV": {"r²SCAN+rVV10": 1.724, "rev-vdW-DF2": 1.402, "optB86b-vdW": 1.435, "LDA": 1.318, "HSE06": 1.971}, "valence_and_conduction_edges_against_the_vacuum_above_eV": {"r²SCAN+rVV10": [-5.771, -4.047], "rev-vdW-DF2": [-5.689, -4.287], "optB86b-vdW": [-5.638, -4.203], "LDA": [-5.627, -4.309], "HSE06": [-5.935, -3.964]}, "their_places": {"r²SCAN+rVV10": ["0.24 of the way from Γ to K, with 50% and 50% on the layers from the bottom", "Γ, with 50% and 50% on the layers from the bottom"], "HSE06": ["0.24 of the way from Γ to K, with 50% and 50% on the layers from the bottom", "Γ, with 50% and 50% on the layers from the bottom"]}}, "bridge": {"sites": "midway between the hollows", "energy_over_the_first_hollow_meV_per_cell": {"r²SCAN+rVV10": 17.91, "LDA": 21.98, "HSE06-D3(BJ)": 28.1}, "spacing_A": {"r²SCAN+rVV10": 3.496, "LDA": 3.264}, "upward_force_left_on_the_upper_layer_eV_per_A_per_cell": {"HSE06-D3(BJ)": -0.084}}, "eclipsed": {"sites": "AbC CaB", "energy_over_the_first_hollow_meV_per_cell": {"r²SCAN+rVV10": 77.13, "LDA": 74.66, "HSE06-D3(BJ)": 119.68}, "spacing_A": {"r²SCAN+rVV10": 4.068, "rev-vdW-DF2": 3.985, "optB86b-vdW": 3.976, "LDA": 3.843}, "upward_force_left_on_the_upper_layer_eV_per_A_per_cell": {"HSE06-D3(BJ)": -0.066}}}, "sliding_between_the_hollows": {"methods_agree_on_the_lower_hollow": "yes", "barrier_from_the_lower_hollow_meV_per_cell": {"r²SCAN+rVV10": 17.94, "LDA": 22.1}, "barrier_from_the_lower_hollow_meV_per_A2": {"r²SCAN+rVV10": 1.094, "LDA": 1.392}, "barrier_from_the_higher_hollow_meV_per_cell": {"r²SCAN+rVV10": 15.04, "LDA": 15.38}, "largest_shear_stress_out_of_the_lower_hollow_MPa": {"r²SCAN+rVV10": 216.0, "LDA": 277.0}}, "r²SCAN+rVV10_along_the_long_diagonal": {"shift_from_the_eclipsed_stacking_A": [0.0, 1.256, 2.513, 3.141, 3.769, 4.397, 5.025, 6.282], "energy_meV_per_cell": [77.13, 50.09, 0.0, 10.01, 17.91, 11.86, 2.9, 50.46], "spacing_A": [4.068, 3.773, 3.354, 3.432, 3.496, 3.45, 3.376, 3.779]}, "r²SCAN+rVV10_structure_in_the_first_hollow": {"cell_A": [[3.7691, -2.1761, 0.0], [3.7691, 2.1761, 0.0], [0.0, 0.0, 25.0]], "fractional_positions": {"Te": "0.0000 0.0000 0.2812; 0.6667 0.6667 0.7188", "Bi": "0.3333 0.3333 0.3497; 0.3333 0.3333 0.6503", "I": "0.6667 0.6667 0.4329; 0.0000 0.0000 0.5671"}}, "run_times": ["r²SCAN+rVV10 relaxation in VASP, 6 runs (3 to 6 atoms): 69 to 395 s each on 8 vCPUs (AMD EPYC).", "r²SCAN+rVV10 relaxation in VASP, 6 runs (6 atoms): 254 to 816 s each on 16 vCPUs (AMD EPYC, Intel Xeon).", "r²SCAN+rVV10 single point and bands in VASP, 2 runs (6 atoms): 182 to 255 s each on 16 vCPUs (AMD EPYC, Intel Xeon).", "r²SCAN+rVV10 single points in VASP, 2 runs (6 atoms): 514 to 581 s each on 8 vCPUs (AMD EPYC).", "rev-vdW-DF2 relaxation in VASP, 10 runs (3 to 6 atoms): 40 to 458 s each on 8 vCPUs (AMD EPYC).", "rev-vdW-DF2 single point and bands in VASP, 2 runs (6 atoms): 148 to 182 s each on 8 vCPUs (AMD EPYC).", "rev-vdW-DF2 single point and bands with spin–orbit coupling in VASP, 2 runs (6 atoms): 372 to 443 s each on 16 vCPUs (AMD EPYC).", "rev-vdW-DF2 single points in VASP, 2 runs (6 atoms): 203 to 259 s each on 8 vCPUs (AMD EPYC).", "optB86b-vdW relaxation in VASP, 10 runs (3 to 6 atoms): 72 to 476 s each on 8 vCPUs (AMD EPYC, Intel Xeon).", "optB86b-vdW single point and bands in VASP, 2 runs (6 atoms): 134 to 155 s each on 8 vCPUs (AMD EPYC).", "optB86b-vdW single points in VASP, 2 runs (6 atoms): 220 to 321 s each on 8 vCPUs (AMD EPYC).", "LDA relaxation in VASP, 10 runs (3 to 6 atoms): 19 to 450 s each on 8 vCPUs (AMD EPYC, Intel Xeon).", "LDA single point and bands in VASP, 2 runs (6 atoms): 81 to 133 s each on 8 vCPUs (AMD EPYC, Intel Xeon).", "LDA single points in VASP, 2 runs (6 atoms): 230 to 277 s each on 8 vCPUs (AMD EPYC).", "HSE06-D3(BJ) single point in VASP, 4 runs (6 atoms): 1,105 to 3,747 s each on 32 vCPUs (AMD EPYC, Intel Xeon).", "r²SCAN+rVV10 single points with spin in VASP, 2 runs (6 atoms): 434 to 586 s each on 8 vCPUs (AMD EPYC).", "r²SCAN+rVV10 single points of the layers, together and alone, in VASP, 2 runs (6 atoms): 318 to 355 s each on 8 vCPUs (AMD EPYC, Intel Xeon)."]}